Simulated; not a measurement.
{"material": "amorphous SiO₂/largely crystalline HfO₂ with an oxide layer of Tl", "family": "dipole layers between amorphous silica and largely crystalline hafnia", "design": {"dopant": "Tl", "codopant": null, "share": 50}, "added_cations_1e14_per_cm2": {"Tl": 7.26}, "method": "Learned potentials made this structure. NEP89 quenched the two films, and PET-MAD relaxed them, and then, with every mass set to 25 u, melted the middle of the stack at 5000 K, held it at 3200 K for 4.5 ps, cooled it to 1400 K in 9 ps and then to 100 K, and relaxed it. r²SCAN at 500 eV (PAW, Γ point, dipole correction) then relaxed it for up to 12 steps, towards 0.12 eV/Å. Atoms tagged 0 stayed where the potentials put them, and those tagged 2 moved as one body. The undoped stacks' and crystalline oxides' values were calculated beforehand in the DFT code, with the same PAW files. A threshold shift is the vacuum step of a blank, which is the same stack with a layer of HfO₂, less this stack's.", "check_against_measurements": "This method missed its check: for six elements, differences between mean shifts were 0.32 V off, where 0.25 was allowed and predicting no change gives 0.44. That supports a large change's direction, and not its size. The other quantities are unchecked. No measured shift was compared for Tl.", "limits": "There is no silicon channel, gate metal or fixed charge, and the layer was put at the interface by hand. The potentials have no explicit long-range electrostatics. PET-MAD's energies favour large dipoles more than r²SCAN's do, so it probably exaggerates differences between layers. The slab's free faces can set its gap. The melt's height is fixed by an assumed volume for each oxide, which the added thickness mostly repeats.", "note": "This is one small glass. Its step scatters from glass to glass by 0.6 to 1.2 V, depending on the layer, so only the mean of many is a prediction. A state's shares are as the DFT code divides it among the atoms, and another division would give other shares.", "zero_of_the_shifts": "The blank only adds HfO₂ to HfO₂, which should shift nothing, yet its vacuum step lies 0.26 ± 0.05 V from that of the stack with no layer, for an unknown cause. So the zero of these shifts is unsure by about that much, and those from the blank were mostly more negative than the measured ones.", "threshold_shift_of_all_cells_V": {"mean": -1.111, "standard_error": 0.082, "cells": 122, "mean_from_the_stack_with_no_layer": -0.859}, "r2SCAN": {"vacuum_step_hafnia_less_silica_eV": -0.561, "slab_gap_eV": 3.332, "highest_filled_state_shares": {"Si": 0.01, "O": 0.64, "Hf": 0.03, "Tl": 0.31}, "lowest_empty_state_shares": {"Si": 0.14, "O": 0.37, "Hf": 0.03, "Tl": 0.46}, "threshold_shift_V": -1.461, "largest_force_left_eV_per_angstrom": 0.339, "dopants": {"Tl": {"effective_coordination_number": 3.74, "oxygen_bond_angstrom": 2.651, "share_of_its_oxygens_on_Si": 0.44, "share_of_its_oxygens_on_Hf": 0.64}}, "Si_O_Si_bridges": 44, "oxygens_on_one_Si": 7, "O_O_bonds": 0}, "structure_from_the_learned_potentials": {"cell_angstrom": [10.5, 10.5, 29.0], "elements": "Si O Si O Si O Si Si O O O Si O Si O O O Si O O O O Si O Si O O O O Si O O O O O O Si Si Si Si Si O O O O O Si O O O O O O O O O Si O O O Si Si O O O Si O Si O O Si Si O O Hf Hf O O Hf O Hf O O O O Hf Hf O Hf O Hf O O Hf O O O O O Hf O Hf O O O O Hf O O O O Hf O O Hf O O Hf Hf O O Hf O Hf Hf O Hf O O O Hf O O O Hf O O O O O O Hf Hf O O Tl Tl Tl Tl Tl Tl O Tl Tl O O", "tags": "010100001111110111111101100110010010111010000111100000100001010011010010121221122121122112221112211121211111221211112211122212121221221222121222111111111111", "positions_angstrom": [[3.743, 9.258, 7.178], [6.393, 1.958, 11.854], [0.996, 9.025, 6.337], [4.951, 3.83, 10.84], [5.669, 6.847, 7.344], [3.729, 0.395, 7.392], [1.188, 6.043, 6.017], [9.689, 3.949, 5.786], [9.664, 8.636, 12.202], [2.1, 0.6, 12.645], [8.622, 1.792, 13.291], [8.742, 0.974, 9.192], [1.48, 7.631, 10.333], [1.431, 3.93, 10.478], [6.398, 7.084, 8.769], [9.128, 1.872, 15.929], [6.775, 4.362, 12.867], [7.351, 5.816, 12.331], [0.078, 4.413, 9.772], [9.144, 10.003, 9.773], [6.519, 7.038, 12.933], [1.181, 2.41, 11.037], [3.985, 4.706, 6.139], [7.707, 10.263, 11.9], [5.651, 3.354, 12.222], [5.349, 4.508, 5.213], [6.988, 3.467, 7.047], [8.711, 1.859, 10.578], [4.597, 3.039, 13.366], [10.188, 5.199, 8.452], [9.614, 4.097, 7.413], [1.7, 10.293, 10.102], [8.946, 6.193, 8.736], [3.477, 3.138, 6.377], [1.764, 5.108, 11.524], [4.702, 2.614, 8.459], [8.086, 1.888, 14.806], [9.82, 7.31, 13.181], [4.016, 2.951, 9.855], [4.295, 1.884, 7.074], [7.865, 1.378, 11.875], [2.595, 9.152, 6.029], [4.532, 5.652, 7.389], [8.241, 4.316, 5.08], [0.747, 9.041, 7.947], [3.586, 1.561, 10.589], [1.92, 6.75, 11.704], [7.882, 7.964, 10.499], [0.895, 6.99, 12.971], [8.18, 1.117, 6.042], [0.695, 7.567, 5.67], [9.844, 1.242, 8.052], [0.072, 10.287, 5.848], [0.232, 5.026, 5.2], [3.369, 7.082, 12.242], [2.716, 5.594, 5.614], [6.854, 4.629, 5.895], [5.634, 1.477, 6.262], [7.288, 1.22, 8.453], [6.924, 1.06, 19.568], [9.772, 1.103, 6.4], [8.661, 9.204, 11.097], [5.046, 8.304, 6.842], [3.22, 8.6, 8.571], [7.262, 5.533, 10.713], [7.68, 6.634, 9.625], [6.85, 6.189, 6.405], [1.74, 8.879, 9.277], [0.929, 5.877, 7.628], [10.278, 2.436, 5.602], [2.13, 1.02, 11.111], [7.044, 1.832, 6.957], [9.314, 10.302, 18.022], [2.972, 3.105, 21.907], [5.215, 1.334, 18.429], [1.724, 6.597, 23.493], [5.827, 4.851, 23.917], [0.858, 4.233, 17.034], [5.313, 8.198, 18.688], [0.577, 4.848, 23.92], [1.724, 3.099, 23.493], [1.427, 2.163, 18.827], [8.222, 3.098, 21.907], [5.211, 9.93, 17.814], [1.112, 1.299, 16.408], [9.635, 8.347, 22.389], [6.974, 3.1, 23.494], [5.621, 4.761, 16.262], [2.793, 3.171, 19.888], [0.579, 8.348, 23.913], [4.386, 8.351, 22.389], [5.501, 10.101, 22.104], [4.2, 4.858, 20.25], [4.93, 3.18, 15.355], [1.604, 4.766, 20.053], [0.579, 1.35, 23.916], [8.221, 6.602, 21.906], [9.42, 1.364, 20.212], [4.054, 6.572, 18.181], [10.165, 1.574, 17.793], [3.02, 4.853, 23.865], [8.062, 6.654, 19.697], [0.25, 6.596, 22.104], [4.212, 1.739, 16.57], [6.93, 8.529, 19.806], [4.011, 8.203, 20.221], [8.368, 10.064, 19.794], [9.184, 6.397, 18.033], [0.252, 3.1, 22.103], [2.97, 10.099, 21.905], [6.554, 1.875, 15.005], [9.636, 4.847, 22.39], [3.671, 3.628, 18.148], [6.902, 4.879, 19.834], [2.268, 2.851, 16.821], [6.319, 3.034, 18.244], [8.271, 1.353, 23.865], [1.722, 10.098, 23.49], [2.838, 6.46, 19.794], [4.099, 1.51, 20.085], [9.37, 7.603, 14.686], [9.636, 1.35, 22.389], [5.828, 1.349, 23.918], [6.972, 6.6, 23.492], [7.867, 3.041, 19.748], [3.021, 8.35, 23.864], [5.435, 4.937, 18.337], [3.02, 1.351, 23.858], [9.412, 8.328, 20.278], [8.268, 4.851, 23.862], [4.386, 4.851, 22.39], [9.374, 4.95, 20.288], [8.271, 8.35, 23.865], [8.22, 10.101, 21.908], [0.135, 5.14, 18.652], [5.5, 3.1, 22.105], [2.971, 6.6, 21.906], [5.829, 8.352, 23.916], [9.182, 3.283, 18.285], [0.248, 10.098, 22.103], [3.012, 3.789, 15.248], [4.388, 1.35, 22.388], [6.974, 10.1, 23.494], [5.5, 6.602, 22.102], [6.572, 6.685, 18.138], [3.858, 10.486, 14.035], [8.44, 5.2, 15.941], [5.04, 8.454, 11.356], [7.087, 8.486, 14.771], [0.306, 8.387, 16.786], [3.245, 6.361, 14.815], [2.686, 3.802, 9.468], [1.827, 9.941, 19.723], [0.918, 2.627, 13.793], [1.26, 6.868, 18.711], [8.95, 6.011, 12.65]]}, "structure_after_r2SCAN": {"cell_angstrom": [10.5, 10.5, 29.0], "elements": "Si O Si O Si O Si Si O O O Si O Si O O O Si O O O O Si O Si O O O O Si O O O O O O Si Si Si Si Si O O O O O Si O O O O O O O O O Si O O O Si Si O O O Si O Si O O Si Si O O Hf Hf O O Hf O Hf O O O O Hf Hf O Hf O Hf O O Hf O O O O O Hf O Hf O O O O Hf O O O O Hf O O Hf O O Hf Hf O O Hf O Hf Hf O Hf O O O Hf O O O Hf O O O O O O Hf Hf O O Tl Tl Tl Tl Tl Tl O Tl Tl O O", "tags": "010100001111110111111101100110010010111010000111100000100001010011010010121221122121122112221112211121211111221211112211122212121221221222121222111111111111", "positions_angstrom": [[3.743, 9.258, 7.178], [6.524, 2.114, 11.905], [0.996, 9.025, 6.337], [4.93, 3.837, 10.834], [5.669, 6.847, 7.344], [3.729, 0.395, 7.392], [1.188, 6.043, 6.017], [9.689, 3.949, 5.786], [9.703, 8.692, 12.122], [2.195, 0.641, 12.668], [8.799, 1.916, 13.249], [8.741, 0.995, 9.188], [1.436, 7.612, 10.292], [1.444, 3.928, 10.463], [6.398, 7.084, 8.769], [9.505, 2.382, 15.806], [6.553, 4.563, 12.955], [7.241, 5.967, 12.35], [0.087, 4.43, 9.777], [9.111, 10.016, 9.736], [6.404, 7.206, 12.878], [1.199, 2.403, 11.007], [3.985, 4.706, 6.139], [7.756, 10.362, 11.901], [5.609, 3.403, 12.234], [5.349, 4.508, 5.213], [6.988, 3.467, 7.047], [8.766, 1.908, 10.545], [4.597, 3.022, 13.398], [10.188, 5.199, 8.452], [9.614, 4.097, 7.413], [1.715, 10.283, 10.126], [8.946, 6.193, 8.736], [3.477, 3.138, 6.377], [1.823, 5.119, 11.483], [4.702, 2.614, 8.459], [8.396, 2.345, 14.749], [9.786, 7.427, 13.171], [4.005, 2.95, 9.846], [4.295, 1.884, 7.074], [7.972, 1.471, 11.888], [2.595, 9.152, 6.029], [4.532, 5.652, 7.389], [8.241, 4.316, 5.08], [0.747, 9.041, 7.947], [3.604, 1.559, 10.578], [1.888, 6.766, 11.682], [7.856, 8.0, 10.509], [0.821, 6.955, 12.923], [8.18, 1.117, 6.042], [0.695, 7.567, 5.67], [9.844, 1.242, 8.052], [0.072, 10.287, 5.848], [0.232, 5.026, 5.2], [3.31, 7.207, 12.214], [2.716, 5.594, 5.614], [6.854, 4.629, 5.895], [5.634, 1.477, 6.262], [7.288, 1.22, 8.453], [7.314, 1.943, 19.422], [9.772, 1.103, 6.4], [8.642, 9.256, 11.081], [5.046, 8.304, 6.842], [3.22, 8.6, 8.571], [7.261, 5.569, 10.751], [7.68, 6.657, 9.639], [6.85, 6.189, 6.405], [1.738, 8.878, 9.282], [0.929, 5.877, 7.628], [10.278, 2.436, 5.602], [2.154, 1.019, 11.132], [7.044, 1.832, 6.957], [9.789, 11.116, 17.986], [3.313, 4.011, 21.802], [5.608, 2.235, 18.326], [2.064, 7.503, 23.389], [6.167, 5.757, 23.812], [1.228, 5.274, 16.846], [5.676, 9.117, 18.566], [0.917, 5.754, 23.815], [2.064, 4.005, 23.388], [1.789, 3.156, 18.701], [8.562, 4.004, 21.803], [5.546, 10.843, 17.687], [1.551, 2.27, 16.315], [9.976, 9.253, 22.284], [7.314, 4.005, 23.389], [6.027, 5.594, 16.105], [3.179, 4.107, 19.78], [0.92, 9.254, 23.809], [4.726, 9.257, 22.284], [5.841, 11.007, 21.999], [4.574, 5.766, 20.147], [5.314, 4.002, 15.152], [1.975, 5.695, 19.968], [0.919, 2.256, 23.812], [8.561, 7.508, 21.802], [9.784, 2.272, 20.108], [4.435, 7.491, 18.064], [10.586, 2.402, 17.708], [3.36, 5.759, 23.761], [8.419, 7.554, 19.58], [0.59, 7.502, 21.999], [4.589, 2.742, 16.501], [7.293, 9.442, 19.674], [4.378, 9.124, 20.107], [8.748, 10.953, 19.707], [9.562, 7.269, 17.944], [0.592, 4.005, 21.998], [3.31, 11.004, 21.801], [6.907, 2.598, 15.029], [9.977, 5.753, 22.286], [3.998, 4.653, 18.033], [7.274, 5.786, 19.702], [2.647, 3.892, 16.689], [6.696, 3.942, 18.165], [8.611, 2.259, 23.76], [2.063, 11.004, 23.386], [3.227, 7.368, 19.686], [4.463, 2.429, 19.946], [9.39, 7.851, 14.652], [9.977, 2.256, 22.285], [6.168, 2.255, 23.814], [7.312, 7.506, 23.388], [8.26, 3.953, 19.628], [3.361, 9.255, 23.759], [5.821, 5.847, 18.185], [3.361, 2.257, 23.754], [9.767, 9.211, 20.181], [8.608, 5.756, 23.757], [4.726, 5.757, 22.285], [9.73, 5.807, 20.164], [8.612, 9.256, 23.761], [8.561, 11.007, 21.803], [0.535, 6.055, 18.565], [5.84, 4.006, 22.0], [3.311, 7.506, 21.802], [6.169, 9.258, 23.811], [9.576, 4.119, 18.128], [0.588, 11.004, 21.999], [3.439, 4.726, 15.065], [4.729, 2.255, 22.283], [7.315, 11.006, 23.39], [5.84, 7.508, 21.997], [6.945, 7.597, 18.013], [4.113, 11.022, 14.109], [8.957, 5.557, 15.906], [4.966, 8.652, 11.404], [6.922, 8.322, 15.039], [0.45, 9.088, 16.629], [3.221, 7.151, 14.754], [2.68, 3.79, 9.43], [2.226, 10.829, 19.596], [1.248, 2.874, 13.786], [1.639, 7.792, 18.614], [8.826, 6.143, 12.734]]}, "run_times": ["melt and quench of 2 cells with the learned potential PET-MAD, 64 runs (156 atoms): 1,839 to 5,260 s each on 4 vCPUs (AMD EPYC, Intel Xeon).", "r²SCAN relaxation, 122 runs (156 atoms): 89 to 1,435 s each on 16 vCPUs (AMD EPYC, Intel Xeon).", "HSE06 single point, 4 runs (156 atoms): 441 to 870 s each on 16 vCPUs (AMD EPYC, Intel Xeon)."]}